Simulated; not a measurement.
{"formula": "FeAl2", "space_group": "I4/mmm", "property": "shifts of the vibrations at Γ with pressure", "method": {"name": "harmonic modes at Γ, from force constants by displacements in r²SCAN, in cells with 2% less and more volume, with the shape and atoms relaxed, in the same magnetic order", "program": "The DFT code, with our own scripts for the modes and their slopes", "known_error": "In our only test on a metal, Sb, the slope was nearly twice the measured one, while in 14 insulators without moments, half of 62 measured slopes, all under 10 cm⁻¹ per GPa, were met within 0.4."}, "notes": ["A Grüneisen parameter is −d ln ν/d ln V, and a slope is that times the frequency over the bulk modulus, both at zero pressure and 0 K.", "In our tests on 20 non-magnetic metals in r²SCAN, 1.5 times the k-points along each axis changed the highest line's Grüneisen parameter by 3% or less in 18, and by 10 and 14% in the other two.", "The magnetic order lowers the symmetry, and so splits some lines. Their means are given.", "In our tests, two codes' Grüneisen parameters differed by up to 0.15 for lines above 170 cm⁻¹, and mostly by up to 0.4 for those from 90 to 150, and none under 90 was compared.", "The k-points can move a metal's low modes far: in our tests a denser mesh raised one by half in one metal, and made a large imaginary one real in another.", "The remaining notes are on the crystal's structure and ground state.", "r²SCAN can give a metal moments that are too large, or that the real one lacks, and can choose the wrong order."], "caution": "Some of these results are doubtful; see the notes after them.", "values": {"highest_mode_slope_cm-1_per_GPa": 4.8, "highest_mode_gruneisen_parameter": 1.27, "least_gruneisen_parameter_of_modes_from_50_cm-1": 1.27, "modes": [{"frequency_cm-1": 273, "symmetry": "A2u", "allowed_in": "infrared", "gruneisen_parameter": 1.53, "slope_cm-1_per_GPa": 3.4, "kinetic_energy_and_motion": "Al 51%, Fe 49%"}, {"frequency_cm-1": 302, "symmetry": "Eu", "allowed_in": "infrared", "gruneisen_parameter": 1.59, "slope_cm-1_per_GPa": 3.8, "kinetic_energy_and_motion": "Al 51%, Fe 49%"}, {"frequency_cm-1": 335, "symmetry": "Eg", "allowed_in": "Raman", "gruneisen_parameter": 1.39, "slope_cm-1_per_GPa": 3.7, "kinetic_energy_and_motion": "Al 100%"}, {"frequency_cm-1": 472, "symmetry": "A1g", "allowed_in": "Raman", "gruneisen_parameter": 1.27, "slope_cm-1_per_GPa": 4.8, "kinetic_energy_and_motion": "Al 100%"}], "bulk_modulus_GPa": 125, "percent_change_of_axes_for_1_percent_of_volume": {"a": 0.37, "c": 0.26}}, "structure": {"cell": {"a": 2.998, "c": 8.444}, "sites": [["Fe", "2a", 0, 0, 0], ["Al", "4e", 0, 0, 0.3462]], "relaxed_in": "r²SCAN", "starting_structure": "a calculated one, made by putting other elements into a structure from the Materials Project or the Crystallography Open Database and relaxing it with the learned potential PET-OMat"}, "ground_state": {"method": "r²SCAN", "program": "dft", "energy_above_hull_meV_per_atom": 0, "magnetic_order": "antiferromagnetic"}, "notes_on_the_results": {"notes": ["If it's really a metal, free electrons largely hide the infrared lines.", "A separate calculation of its harmonic spectrum, by frozen waves, found no imaginary mode at its own wavevectors.", "The remaining notes are on the crystal's structure and ground state.", "Learned potentials relaxed some other structures of this formula and put them higher, and DFT didn't calculate them, so one may still be lower."]}, "run_times": {"this_property": ["r²SCAN relaxation in a fixed cell, 6 runs (6 atoms, 1,152 k-points, spin-polarised): from 6 s (1 step) to 13 s (3 steps) on 16 vCPUs (AMD EPYC), summing to 57 s.", "r²SCAN finite-difference Γ-point phonons with their ground state, 3 runs (6 atoms, 1,152 k-points, spin-polarised): 2.0 to 3.1 min each on 16 vCPUs, summing to 7.1 min.", "Together these used 2.1 vCPU-hours."]}}